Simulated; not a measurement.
{"formula": "Ca2MgTeO6", "space_group": "P2_1/c", "property": "Seebeck coefficient against doping and temperature", "of": {"carriers": "holes"}, "method": {"name": "Boltzmann equation at a constant relaxation time, on HSE06's bands with spin–orbit coupling, as our own script fitted them to its levels and r²SCAN's", "program": "The DFT code and BoltzTraP2 26.3.1", "known_error": "In our only tests with gaps over 1 eV in r²SCAN, on three oxides and TiCoSb, whose gaps reach 2.2 eV, it fell short of all 14 measured coefficients, typically by a third."}, "notes": ["BoltzTraP2 interpolated the bands from 157 k-points that symmetry leaves distinct, and misses further points near the edges by about 4 meV.", "Each mass is that of one parabolic band with as many holes and the same conductivity or Seebeck coefficient.", "The values without an axis are for grains of all orientations side by side. In so low a symmetry the axes are the conductivity's principal ones, which are found anew at each doping and temperature.", "While one sign of carrier conducts, the coefficient depends on how the relaxation time changes with energy, and not on its length. The second set of values has scattering in proportion to the density of states, which in doped crystals missed measurements by more, nearly always falling short, and sometimes had the wrong sign.", "Doping only moves the Fermi level in the static crystal's bands, which is crude at 10²¹ per cm³. Phonon drag and polarons are left out, and whether the crystal can be so doped or so heated isn't calculated.", "The remaining notes are on the crystal's structure and ground state.", "The gap in r²SCAN is typically 20 to 30% too narrow, by our tests."], "caution": "Some of these results are doubtful; see the notes after them.", "structure": {"cell": {"a": 5.431, "b": 5.558, "c": 9.436, "beta": 124.98}, "sites": [["Ca", "4e", 0.2371, 0.0487, 0.7487], ["Mg", "2a", 0, 0, 0], ["Te", "2d", 0.5, 0, 0.5], ["O", "4e", 0.171, 0.1962, 0.4562], ["O", "4e", 0.259, 0.7169, 0.4514], ["O", "4e", 0.3485, 0.0285, 0.26]], "relaxed_in": "r²SCAN", "starting_structure": "a calculated one from the Alexandria database"}, "values": {"net_doping_per_cm3": [1e+18, 1e+19, 1e+20, 1e+21], "seebeck_coefficient_microvolt_per_K": {"300 K": [752, 553, 356, 170], "600 K": [832, 634, 436, 240], "900 K": [880, 682, 483, 287]}, "seebeck_coefficient_with_scattering_by_density_of_states_microvolt_per_K": {"300 K": [667, 469, 274, 100], "600 K": [775, 577, 379, 187], "900 K": [839, 640, 442, 248]}, "seebeck_coefficient_by_axis_microvolt_per_K": {"best conducting": {"300 K": [748, 550, 354, 172], "600 K": [828, 630, 432, 235], "900 K": [871, 673, 475, 277]}, "second": {"300 K": [738, 540, 344, 160], "600 K": [836, 637, 440, 246], "900 K": [889, 691, 492, 297]}, "third": {"300 K": [773, 574, 376, 177], "600 K": [835, 637, 438, 241], "900 K": [882, 684, 485, 288]}}, "conductivity_over_relaxation_time_1e18_per_ohm_m_s": {"300 K": [0.0058, 0.058, 0.57, 5.0], "600 K": [0.0032, 0.032, 0.32, 3.0], "900 K": [0.0023, 0.023, 0.23, 2.2]}, "conductivity_over_relaxation_time_by_axis_1e18_per_ohm_m_s": {"best conducting": {"300 K": [0.0073, 0.073, 0.72, 6.3], "600 K": [0.004, 0.04, 0.4, 3.7], "900 K": [0.0028, 0.028, 0.27, 2.6]}, "second": {"300 K": [0.0055, 0.055, 0.54, 4.5], "600 K": [0.003, 0.03, 0.29, 2.7], "900 K": [0.0022, 0.022, 0.22, 2.1]}, "third": {"300 K": [0.0045, 0.045, 0.45, 4.1], "600 K": [0.0027, 0.027, 0.27, 2.5], "900 K": [0.002, 0.02, 0.19, 1.9]}}, "fermi_level_below_the_valence_band_top_eV": {"300 K": [-0.16, -0.1, -0.04, 0.03], "600 K": [-0.4, -0.28, -0.16, -0.03], "900 K": [-0.65, -0.47, -0.29, -0.11]}, "conductivity_mass_in_electron_masses": {"300 K": [4.9, 4.9, 5.0, 5.7], "600 K": [8.7, 8.7, 8.8, 9.5], "900 K": [12, 12, 12, 13]}, "seebeck_mass_in_electron_masses": {"300 K": [7.4, 7.4, 7.4, 7.3], "600 K": [6.9, 6.9, 6.9, 6.8], "900 K": [6.6, 6.6, 6.6, 6.6]}, "highest_power_factor_over_relaxation_time_1e10_W_per_m_K2_s": {"300 K": 14, "600 K": 17, "900 K": 18}, "doping_at_that_power_factor_per_cm3": {"300 K": 9e+20, "600 K": 1e+21, "900 K": 1e+21}, "seebeck_coefficient_at_that_power_factor_microvolt_per_K": {"300 K": 176, "600 K": 240, "900 K": 287}, "gap_of_these_bands_eV": 5.19}, "ground_state": {"method": "r²SCAN", "program": "dft", "energy_above_hull_meV_per_atom": 0, "magnetic_order": "none"}, "notes_on_the_results": {"notes": ["The bands are r²SCAN's, corrected by a fit to HSE06's own levels at 38 k-points. Near the edges the fit misses a point that is left out of it by about 4 meV, on average.", "The bands have a gap of 5.19 eV, against a gap of 4.12 eV in r²SCAN with spin–orbit coupling.", "Within 0.3 eV of their top, the valence bands have maxima at the zone-boundary point k = (0.5, 0, 0) (one valley), at the zone-boundary point k = (0.5, 0.5, −0.5) (one valley, shared by 2 bands, 0.02 eV lower), at the zone-boundary point k = (0.5, 0, 0) (one valley, 0.08 eV lower), at the zone-boundary point k = (0, 0.5, 0.5) (one valley, 0.09 eV lower) and further off at other points. Here k is in the reciprocal axes of the conventional cell. Valleys with a barrier of under 15 meV between them count as one.", "The highest power factor is sought among the dopings of 10¹⁷ to 10²¹ per cm³ that give the coefficient the carriers' own sign, and leave the Fermi level within 0.5 eV of the gap. At 600 and 900 K it is still rising at one of those limits."]}, "run_times": {"this_property": ["r²SCAN+SOC single point with band energies, 6 runs (20 atoms, 36 k-points): from 12 s (bands at 10 k-points) to 45 s (bands at 92 k-points) on 16 vCPUs, summing to 2.1 min.", "Gaussian-process model of a hybrid's correction to the bands, 3 runs: 1 to 2 s each on 4 vCPUs (Intel Xeon), summing to 4 s.", "HSE06+SOC single point with band energies, 3 runs (20 atoms, 18 k-points, light settings): from 73 s (bands at 12 k-points) to 1.9 min (bands at 9 k-points) on 16 vCPUs (AMD EPYC), summing to 4.6 min.", "BoltzTraP2, band interpolation and Boltzmann transport (20 atoms, 17 bands, 157 irreducible k-points): 6 s on 4 vCPUs (Intel Xeon).", "BoltzTraP2, band interpolation and search for valleys (20 atoms, 17 bands, 157 irreducible k-points): 3 s on 4 vCPUs (Intel Xeon).", "Together these used 1.8 vCPU-hours."]}}